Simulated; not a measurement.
{"material": "TiPdGe on GaN(10-10)", "family": "contacts to nitride semiconductors", "design": {"semiconductor": "GaN", "face": "(10-10)", "contact": "TiPdGe"}, "name": "TiPdGe on GaN(10-10)", "semiconductor": "GaN", "semiconductor_face": "(10-10)", "contact": "TiPdGe", "contact_structure": "relaxed from COD 8102974", "contact_space_group": "P-62m", "spin": "none, so any magnetic order is left out", "terminating_element": null, "segregated_element": null, "method": "Periodic cells of alternating semiconductor and contact, each with two interfaces and its own orientation of the contact, which takes the strain. The learned potential PET-MAD chose each cell's endings and arrangement. Our DFT code then relaxed all but the semiconductor's middle in r²SCAN (PAW, 480 eV). A barrier joins r²SCAN's Fermi level to the bulk's HSE06 band edges through the electrostatic potential in that middle, with spin–orbit coupling in the valence edge. It and the interface energy are means of the cell's two interfaces. The interface energy is against the bulk semiconductor and the strained contact, whose strain energy is the learned potential's, at the chemical potentials given, which are in the middle of any range that is left free, and against the pure element for any added atoms. That with no reservoir has each cell at the potentials that favour it least, of those that the two crystals allow. A relaxation has settled once its forces are under 0.12 eV/Å and the next step promises under 0.03 eV, or once they are under 0.35 eV/Å and two steps have gained under 0.03 eV.", "check_against_measurements": {"summary": "This method failed its comparison with measurements on such contacts. Against published electron barriers of 13 contacts on GaN and AlN, it was 1.16 eV off (root mean square), though studies of n-type and p-type layers differ by more than that among themselves. Within one study, the difference between two contacts was 1.00 eV off, which is worse than the 0.42 eV of predicting none. AlGaN₂, BN, most compounds and interface energies are unchecked. That comparison came before the search was made to favour stoichiometric faces, and a rerun of most of its cases was still worse than predicting none. The calculated gaps of GaN and AlN are 3.15 and 5.61 eV, against a measured 3.43 (Liu et al., MRS Proceedings) and 6.02 (Physical Review B 82, 075208, 2010). So these values are this method's, and aren't known to be a real contact's.", "properties": {}}, "notes": ["with one cell, the barrier is that of the arrangement found, and another search could give a different one", "every interface is clean and at 0 K; the search lets the outer 3 to 4 Å of each crystal mix, which for a reactive metal can take up most or all of the contact, as that may be only 11 Å thick", "the search is short and can miss the lowest arrangement, and the barriers have no image lowering or band bending", "the k-mesh is shifted to leave out the zone's centre, so states at a band's very edge aren't sampled; a negative barrier means that the Fermi level lies in the band, and its size is rough", "VASP supplied the band edges' small steps from the k-mesh to the true extrema, and the spin–orbit shift", "in choosing the cells, any more or less N than a stoichiometric face has was priced at whichever end of the semiconductor's range of chemical potentials favours it least"], "electron_barrier_eV": 0.83, "hole_barrier_eV": 2.32, "hse06_band_gap_eV": 3.15, "interface_energy_J_per_m2": 0.77, "interface_energy_with_no_reservoir_J_per_m2": 1.54, "values_are": "means over the cells", "cells_without_a_result": 0, "barrier_standard_error_eV": 0.27, "barrier_standard_error_is": "from the 0.27 eV by which such a contact's cells usually scatter", "chemical_potentials_against_the_elements_eV": {"Ga": -0.65, "N": -0.65, "Ti": -0.71, "Pd": -0.71, "Ge": -0.71}, "cells": [{"contact_face": "(10-10)", "contact_strains_percent": [-3.3, -6.8], "area_angstrom2": 66.2, "formula": "Ga72Ge18N73Pd20Ti23", "electron_barrier_eV": 0.83, "hole_barrier_eV": 2.32, "interface_energy_J_per_m2": 0.77, "k_mesh": [4, 4, 1], "largest_force_eV_per_angstrom": 0.075, "relaxation_settled": true, "thickest_mixed_layer_angstrom": 0.0, "contact_atoms": 61, "contact_atoms_over_3.6_angstrom_from_the_semiconductors": 35, "structure_from_the_learned_potential": {"lattice_angstrom": [[6.377, 0.0, 0.0], [0.0, 10.388, 0.0], [3.076, -3.615, 39.951]], "species": ["Pd", "Pd", "Ge", "Ge", "Ge", "Pd", "Ti", "Pd", "Ti", "Ti", "Ti", "Ti", "Ga", "Ga", "N", "Ga", "N", "Ga", "N", "N", "Ga", "N", "Ga", "N", "N", "N", "Ga", "Ga", "N", "N", "Ga", "Ga", "Ga", "N", "Ga", "N", "Ga", "N", "Ga", "N", "N", "Ga", "N", "Ga", "N", "N", "N", "N", "Ga", "Ga", "Ga", "Ga", "Ga", "N", "Ga", "N", "Ga", "N", "Ga", "N", "Ga", "N", "Ga", "N", "Ga", "N", "Ga", "N", "Ga", "N", "Ga", "N", "Ga", "N", "Ga", "N", "Ga", "N", "Ga", "N", "Ga", "N", "Ga", "N", "Ga", "N", "Ga", "N", "Ga", "N", "Ga", "N", "Ga", "N", "Ga", "N", "Ga", "N", "Ga", "N", "Ga", "N", "Ga", "N", "Ga", "N", "Ga", "N", "Ga", "N", "Ga", "N", "Ga", "N", "Ga", "N", "Ga", "Ga", "Ga", "Ga", "N", "N", "N", "N", "Ga", "Ga", "N", "Ga", "Ga", "N", "N", "N", "N", "Ga", "N", "Ga", "Ga", "N", "Ga", "N", "Ga", "Ga", "Ga", "N", "N", "Ga", "N", "N", "N", "N", "Ga", "N", "N", "Ga", "Ga", "Ga", "N", "Ti", "Ti", "Ti", "Ti", "Pd", "Pd", "Ti", "Ti", "Pd", "Ge", "Ge", "Ge", "Pd", "Ti", "Ti", "Ti", "Pd", "Pd", "Pd", "Ge", "Ge", "Ge", "Pd", "Pd", "Pd", "Ge", "Ge", "Ge", "Ti", "Ti", "Ti", "Ti", "Ti", "Ti", "Ge", "Ge", "Ge", "Pd", "Pd", "Pd", "Ti", "Ti", "Ti", "Pd", "Pd", "Pd", "Ge", "Ge", "Ge"], "cartesian_positions_angstrom": [[1.174, 4.742, -15.276], [1.219, 1.02, -15.193], [4.981, 1.045, -14.968], [4.974, 4.732, -14.879], [4.918, 8.354, -14.572], [1.004, 8.65, -14.343], [3.229, 2.852, -14.461], [6.321, 2.927, -13.716], [3.18, 5.362, -12.886], [6.378, 6.141, -13.124], [3.252, 0.071, -12.988], [0.096, 10.765, -12.84], [1.764, 2.645, -12.061], [1.778, 8.006, -12.003], [1.55, 5.924, -11.959], [4.607, 2.585, -12.006], [4.791, 6.004, -11.96], [4.34, 7.985, -11.955], [1.723, 0.573, -11.845], [4.785, 0.472, -11.849], [1.575, 5.189, -10.126], [1.612, 3.231, -10.182], [4.792, 5.2, -10.132], [4.771, 3.234, -10.167], [1.584, 8.428, -10.091], [4.773, 8.417, -10.086], [1.62, 10.369, -10.006], [4.788, 10.351, -9.993], [-0.005, 5.811, -9.21], [3.183, 5.813, -9.222], [0.007, 2.594, -9.241], [-0.007, 7.766, -9.207], [3.188, 2.602, -9.196], [0.013, 0.643, -9.163], [3.175, 7.768, -9.159], [3.202, 0.647, -9.137], [-0.002, 5.18, -7.352], [0.001, 3.227, -7.396], [3.186, 5.185, -7.354], [-0.003, 8.418, -7.366], [3.188, 3.234, -7.37], [0.005, 10.378, -7.317], [3.183, 8.423, -7.342], [3.192, 10.381, -7.302], [4.781, 5.827, -6.448], [1.591, 5.827, -6.448], [4.789, 0.639, -6.422], [1.594, 0.639, -6.422], [4.788, 2.595, -6.443], [1.591, 2.595, -6.441], [4.785, 7.783, -6.43], [1.586, 7.783, -6.427], [4.784, -0.0, -4.581], [4.783, 8.431, -4.602], [4.783, 5.193, -4.594], [4.784, 3.237, -4.61], [1.594, -0.0, -4.581], [1.592, 8.431, -4.6], [1.594, 5.194, -4.593], [1.593, 3.237, -4.61], [3.188, 7.792, -3.682], [3.188, 5.836, -3.682], [3.188, 2.599, -3.682], [3.188, 0.642, -3.682], [6.377, 7.792, -3.682], [6.377, 5.836, -3.682], [6.377, 2.599, -3.682], [6.377, 0.642, -3.682], [6.377, 0.002, -1.841], [6.377, 8.433, -1.841], [6.377, 5.196, -1.841], [6.377, 3.239, -1.841], [3.188, 0.002, -1.841], [3.188, 8.433, -1.841], [3.188, 5.196, -1.841], [3.188, 3.239, -1.841], [4.783, 7.792, -0.92], [4.783, 5.836, -0.92], [4.783, 2.599, -0.92], [4.783, 0.642, -0.92], [1.594, 7.792, -0.92], [1.594, 5.836, -0.92], [1.594, 2.599, -0.92], [1.594, 0.642, -0.92], [1.594, 0.002, 0.92], [1.594, 8.433, 0.92], [1.594, 5.196, 0.92], [1.594, 3.239, 0.92], [4.783, 0.002, 0.92], [4.783, 8.433, 0.92], [4.783, 5.196, 0.92], [4.783, 3.239, 0.92], [6.377, 7.792, 1.841], [6.377, 5.836, 1.841], [6.377, 2.599, 1.841], [6.377, 0.642, 1.841], [3.188, 7.792, 1.841], [3.188, 5.836, 1.841], [3.188, 2.599, 1.841], [3.188, 0.642, 1.841], [3.188, 0.002, 3.682], [3.188, 8.433, 3.682], [3.188, 5.196, 3.682], [3.188, 3.239, 3.682], [6.377, 0.002, 3.682], [6.377, 8.433, 3.682], [6.377, 5.196, 3.682], [6.377, 3.239, 3.682], [1.593, 7.792, 4.582], [1.593, 5.835, 4.606], [1.595, 2.6, 4.593], [1.593, 0.643, 4.61], [4.784, 7.791, 4.579], [4.784, 5.834, 4.606], [4.784, 2.6, 4.591], [4.782, 0.644, 4.607], [1.593, 5.192, 6.435], [4.78, 10.392, 6.437], [4.791, 5.194, 6.437], [1.59, 10.393, 6.442], [4.782, 8.436, 6.42], [1.586, 8.437, 6.424], [4.789, 3.238, 6.442], [1.6, 3.236, 6.447], [3.186, 7.792, 7.299], [6.371, 7.788, 7.317], [3.19, 5.835, 7.353], [0.004, 2.601, 7.35], [3.198, 2.597, 7.347], [6.369, 0.643, 7.383], [3.187, 0.644, 7.379], [0.005, 5.832, 7.384], [3.177, 8.447, 9.134], [3.196, 5.182, 9.171], [6.361, 8.432, 9.167], [6.356, 10.39, 9.211], [3.184, 10.4, 9.21], [0.015, 3.239, 9.206], [0.014, 5.193, 9.226], [3.214, 3.23, 9.209], [1.602, 7.766, 9.998], [4.746, 7.788, 10.017], [1.613, 2.615, 10.097], [4.764, 5.837, 10.116], [1.578, 0.659, 10.136], [4.81, 2.613, 10.121], [1.635, 5.824, 10.142], [4.769, 0.664, 10.177], [1.6, 8.439, 11.803], [4.67, 8.493, 11.835], [1.522, 10.468, 11.967], [1.648, 3.262, 11.94], [4.91, 3.262, 11.986], [4.675, 5.328, 11.993], [1.792, 5.367, 12.058], [4.729, 0.144, 12.064], [-0.002, 6.045, 12.651], [6.328, 8.025, 12.727], [3.263, 3.157, 13.065], [3.112, 8.402, 13.004], [0.132, 2.776, 13.053], [2.979, 0.64, 13.878], [0.016, 0.216, 13.943], [0.272, 5.783, 14.525], [3.326, 5.952, 14.57], [1.602, 3.687, 15.022], [4.793, 1.484, 15.313], [4.914, 4.031, 15.283], [4.982, 7.946, 15.149], [1.199, 8.22, 15.1], [5.614, 9.754, 17.044], [5.671, 2.739, 17.426], [5.552, 6.194, 17.186], [3.476, 7.913, 17.227], [3.475, 0.934, 17.359], [3.472, 4.566, 17.291], [1.751, 9.654, 17.06], [1.79, 2.739, 17.278], [1.722, 6.197, 16.695], [1.115, 7.694, 18.742], [1.086, 0.917, 18.822], [1.1, 4.751, 18.763], [5.099, 7.985, 19.154], [5.057, 0.959, 19.262], [5.072, 4.515, 19.214], [3.129, 9.652, 19.7], [3.147, 2.75, 19.566], [3.207, 6.22, 19.667], [6.374, 9.681, 20.754], [6.377, 2.772, 20.638], [6.27, 6.164, 20.864], [1.851, 7.919, 21.186], [1.9, 1.097, 21.255], [1.916, 4.448, 21.154], [4.251, 7.894, 21.601], [4.273, 1.357, 21.669], [4.304, 4.199, 21.636], [2.367, 9.718, 23.161], [2.803, 3.009, 23.496], [2.416, 6.128, 23.092], [0.22, 7.892, 23.034], [0.269, 1.384, 23.07], [0.357, 4.188, 23.07], [5.024, 9.786, 23.102], [5.641, 3.113, 24.962], [5.024, 5.923, 23.352]]}, "structure_relaxed_in_r2scan": {"lattice_angstrom": [[6.377, 0.0, 0.0], [0.0, 10.388, 0.0], [3.107, -3.697, 39.884]], "species": ["Pd", "Pd", "Ge", "Ge", "Ge", "Pd", "Ti", "Pd", "Ti", "Ti", "Ti", "Ti", "Ga", "Ga", "N", "Ga", "N", "Ga", "N", "N", "Ga", "N", "Ga", "N", "N", "N", "Ga", "Ga", "N", "N", "Ga", "Ga", "Ga", "N", "Ga", "N", "Ga", "N", "Ga", "N", "N", "Ga", "N", "Ga", "N", "N", "N", "N", "Ga", "Ga", "Ga", "Ga", "Ga", "N", "Ga", "N", "Ga", "N", "Ga", "N", "Ga", "N", "Ga", "N", "Ga", "N", "Ga", "N", "Ga", "N", "Ga", "N", "Ga", "N", "Ga", "N", "Ga", "N", "Ga", "N", "Ga", "N", "Ga", "N", "Ga", "N", "Ga", "N", "Ga", "N", "Ga", "N", "Ga", "N", "Ga", "N", "Ga", "N", "Ga", "N", "Ga", "N", "Ga", "N", "Ga", "N", "Ga", "N", "Ga", "N", "Ga", "N", "Ga", "N", "Ga", "N", "Ga", "Ga", "Ga", "Ga", "N", "N", "N", "N", "Ga", "Ga", "N", "Ga", "Ga", "N", "N", "N", "N", "Ga", "N", "Ga", "Ga", "N", "Ga", "N", "Ga", "Ga", "Ga", "N", "N", "Ga", "N", "N", "N", "N", "Ga", "N", "N", "Ga", "Ga", "Ga", "N", "Ti", "Ti", "Ti", "Ti", "Pd", "Pd", "Ti", "Ti", "Pd", "Ge", "Ge", "Ge", "Pd", "Ti", "Ti", "Ti", "Pd", "Pd", "Pd", "Ge", "Ge", "Ge", "Pd", "Pd", "Pd", "Ge", "Ge", "Ge", "Ti", "Ti", "Ti", "Ti", "Ti", "Ti", "Ge", "Ge", "Ge", "Pd", "Pd", "Pd", "Ti", "Ti", "Ti", "Pd", "Pd", "Pd", "Ge", "Ge", "Ge"], "cartesian_positions_angstrom": [[1.133, 4.807, -15.279], [1.221, 1.15, -15.164], [5.008, 1.222, -14.945], [4.928, 4.821, -14.865], [5.168, 8.361, -14.49], [1.248, 8.81, -14.374], [3.241, 2.926, -14.389], [6.329, 3.06, -13.66], [3.163, 5.373, -12.818], [6.339, 6.14, -13.085], [3.204, 0.203, -13.042], [0.076, 10.868, -12.872], [1.787, 2.671, -12.066], [1.825, 7.985, -12.048], [1.523, 5.923, -11.915], [4.59, 2.608, -12.006], [4.809, 5.955, -11.9], [4.38, 7.957, -12.027], [1.682, 0.596, -11.846], [4.766, 0.505, -11.873], [1.572, 5.187, -10.114], [1.61, 3.233, -10.153], [4.791, 5.19, -10.107], [4.764, 3.229, -10.138], [1.591, 8.43, -10.107], [4.766, 8.42, -10.118], [1.61, 10.364, -10.027], [4.778, 10.352, -10.035], [-0.006, 5.818, -9.184], [3.181, 5.82, -9.195], [0.004, 2.591, -9.251], [-0.009, 7.772, -9.243], [3.181, 2.601, -9.192], [0.003, 0.639, -9.168], [3.177, 7.773, -9.19], [3.196, 0.647, -9.143], [-0.002, 5.181, -7.352], [-0.0, 3.227, -7.382], [3.185, 5.188, -7.354], [-0.005, 8.421, -7.375], [3.186, 3.235, -7.349], [0.0, 10.378, -7.338], [3.186, 8.424, -7.348], [3.19, 10.381, -7.322], [4.781, 5.828, -6.436], [1.59, 5.83, -6.436], [4.787, 0.637, -6.422], [1.591, 0.637, -6.423], [4.787, 2.593, -6.446], [1.588, 2.593, -6.444], [4.786, 7.784, -6.444], [1.585, 7.785, -6.444], [4.784, -0.003, -4.592], [4.783, 8.429, -4.6], [4.782, 5.192, -4.599], [4.784, 3.236, -4.602], [1.593, -0.003, -4.592], [1.592, 8.43, -4.6], [1.594, 5.193, -4.599], [1.592, 3.237, -4.601], [3.188, 7.792, -3.682], [3.188, 5.836, -3.682], [3.188, 2.599, -3.682], [3.188, 0.642, -3.682], [6.377, 7.792, -3.682], [6.377, 5.836, -3.682], [6.377, 2.599, -3.682], [6.377, 0.642, -3.682], [6.377, 0.002, -1.841], [6.377, 8.433, -1.841], [6.377, 5.196, -1.841], [6.377, 3.239, -1.841], [3.188, 0.002, -1.841], [3.188, 8.433, -1.841], [3.188, 5.196, -1.841], [3.188, 3.239, -1.841], [4.783, 7.792, -0.92], [4.783, 5.836, -0.92], [4.783, 2.599, -0.92], [4.783, 0.642, -0.92], [1.594, 7.792, -0.92], [1.594, 5.836, -0.92], [1.594, 2.599, -0.92], [1.594, 0.642, -0.92], [1.594, 0.002, 0.92], [1.594, 8.433, 0.92], [1.594, 5.196, 0.92], [1.594, 3.239, 0.92], [4.783, 0.002, 0.92], [4.783, 8.433, 0.92], [4.783, 5.196, 0.92], [4.783, 3.239, 0.92], [6.377, 7.792, 1.841], [6.377, 5.836, 1.841], [6.377, 2.599, 1.841], [6.377, 0.642, 1.841], [3.188, 7.792, 1.841], [3.188, 5.836, 1.841], [3.188, 2.599, 1.841], [3.188, 0.642, 1.841], [3.188, 0.002, 3.682], [3.188, 8.433, 3.682], [3.188, 5.196, 3.682], [3.188, 3.239, 3.682], [6.377, 0.002, 3.682], [6.377, 8.433, 3.682], [6.377, 5.196, 3.682], [6.377, 3.239, 3.682], [1.592, 7.789, 4.588], [1.592, 5.833, 4.601], [1.595, 2.597, 4.603], [1.593, 0.641, 4.605], [4.783, 7.788, 4.587], [4.785, 5.832, 4.604], [4.784, 2.598, 4.604], [4.782, 0.642, 4.604], [1.59, 5.188, 6.444], [4.777, 10.389, 6.447], [4.791, 5.188, 6.45], [1.587, 10.389, 6.449], [4.778, 8.432, 6.414], [1.581, 8.433, 6.414], [4.789, 3.233, 6.446], [1.6, 3.232, 6.445], [3.179, 7.786, 7.305], [6.367, 7.782, 7.324], [3.187, 5.829, 7.347], [0.008, 2.596, 7.371], [3.196, 2.59, 7.367], [6.369, 0.639, 7.377], [3.183, 0.638, 7.374], [0.006, 5.826, 7.385], [3.164, 8.44, 9.118], [3.19, 5.176, 9.188], [6.351, 8.426, 9.15], [6.358, 10.385, 9.226], [3.171, 10.392, 9.227], [0.026, 3.237, 9.21], [0.016, 5.187, 9.259], [3.211, 3.225, 9.211], [1.589, 7.758, 10.007], [4.736, 7.764, 10.011], [1.616, 2.605, 10.142], [4.758, 5.82, 10.109], [1.573, 0.651, 10.142], [4.813, 2.606, 10.133], [1.638, 5.818, 10.15], [4.764, 0.658, 10.155], [1.552, 8.447, 11.785], [4.624, 8.48, 11.79], [1.486, 10.473, 12.018], [1.681, 3.233, 11.985], [4.942, 3.228, 11.981], [4.668, 5.298, 12.022], [1.812, 5.408, 12.113], [4.725, 0.116, 12.041], [-0.036, 6.11, 12.579], [6.265, 8.043, 12.714], [3.318, 3.148, 13.121], [3.072, 8.354, 12.954], [0.137, 2.765, 13.097], [3.054, 0.506, 13.858], [-0.067, 0.204, 13.98], [0.395, 5.874, 14.44], [3.343, 5.962, 14.507], [1.641, 3.734, 15.033], [4.736, 1.622, 15.272], [5.046, 4.105, 15.209], [5.065, 8.01, 15.104], [1.391, 8.286, 15.041], [5.587, 9.75, 17.036], [5.661, 2.785, 17.407], [5.553, 6.206, 17.097], [3.481, 7.93, 17.164], [3.497, 0.952, 17.342], [3.468, 4.594, 17.208], [1.725, 9.703, 17.026], [1.778, 2.742, 17.257], [1.707, 6.223, 16.64], [1.13, 7.709, 18.691], [1.125, 0.935, 18.805], [1.123, 4.757, 18.736], [5.089, 7.978, 19.118], [5.092, 0.988, 19.236], [5.074, 4.567, 19.17], [3.132, 9.678, 19.64], [3.16, 2.797, 19.546], [3.171, 6.225, 19.612], [6.374, 9.664, 20.681], [6.353, 2.827, 20.622], [6.306, 6.196, 20.796], [1.874, 7.936, 21.163], [1.886, 1.117, 21.212], [1.893, 4.461, 21.183], [4.267, 7.901, 21.558], [4.267, 1.374, 21.646], [4.309, 4.23, 21.626], [2.375, 9.761, 23.122], [2.769, 2.945, 23.414], [2.415, 6.132, 23.149], [0.268, 7.921, 23.009], [0.245, 1.414, 23.015], [0.334, 4.224, 23.152], [5.043, 9.794, 23.034], [5.684, 3.017, 24.978], [5.016, 6.012, 23.226]]}}], "notes_on_the_results": {"notes": ["the search could add or remove atoms at the chemical potentials given, as if from a reservoir, and the interface energy includes what that gained; had the two crystals been their only source, with pure elements left over, the same cells would give 1.54 J/m², or less if those elements reacted in turn"]}, "run_times": ["structure search with the learned potential PET-MAD (206 atoms): 751 s on 16 vCPUs (AMD EPYC).", "r²SCAN relaxation in our DFT code (206 atoms): 362 s on 16 vCPUs (AMD EPYC).", "r²SCAN single point in our DFT code (206 atoms): 451 s on 60 vCPUs (AMD EPYC)."]}